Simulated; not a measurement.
{"material": "Ni(111) on Li₃PO₄(110) (lithiophosphate structure)", "family": "metal films on oxides and halides", "design": {"metal": "Ni(111)", "substrate": "Li3PO4(110)"}, "interface": "Ni(111) on Li₃PO₄(110) (lithiophosphate structure)", "metal_structure": "fcc", "model": "A clean film on a clean face, at 0 K. It is strained to a common cell with at least six of its atoms to a layer, and never to a smaller one or a multiple of that, even where the two lattices match, so it usually meets the face at many different sites. The work of adhesion is the work to part them, or twice the metal's surface energy if that is less. The contact angle follows from it by the Young–Dupré equation.", "method": "r²SCAN+rVV10 with PAW at 450 eV, in the DFT code. The learned potential PET-MAD searched for the face's reconstruction and the film's placing, and DFT relaxed the lowest that it found, with the ceramic's lower half held and the film's outer layers rigid. There is no dipole correction. Each material's crystal and surface energy, and an insulator's band edges, were calculated once beforehand, and aren't among this design's timed runs.", "check_against_measurements": {"summary": "The work of adhesion was compared with published wetting, mostly read at second hand (Harding 1970, Ogino 1973, Li 1992, Gladkikh 2015, and others). Nearly all is of liquid drops, whose works were divided by 0.78, the median ratio of the liquids' measured tensions to the calculated surface energies. On 46 pairs, changes were 0.73 J/m² off, against 0.84 for predicting none, but changes of substrate alone were no better than predicting none, and Fe, Co and Ni on silica came out about 1 J/m² too low. So the least change is supported only for a change of metal. A single contact angle, fitted to all pairs, does better, at 0.60. Pairs that reacted in the laboratory were left out, though some are allowed here, such as Ti on MgO. The angle was not scored, and the height and the barrier are unchecked. Three pairs that were found later, on Y₂O₃ and BaTiO₃, were missed by 0.4 to 0.6 J/m², and leave those figures nearly as they are. Only 16 of the listed crystals were compared, so the rest are unchecked, as are films of Sb, Bi and compounds.", "properties": {"work of adhesion": {"bar": "missed, with an error in a change of 0.73 J/m² where at most 0.45 was allowed, and 73% of signs right where 80% were needed", "least_change_taken_as_resolved": "0.8 J/m²"}}, "failed": {"a work of adhesion's change between two substrates": "an error in a change of 0.68 J/m², against a bar of 0.45 and 0.60 for predicting no change"}}, "known_limit": "The work to part is the strained film's, while the metal's surface energy is the unstrained one. The contact angle, the cap on the work of adhesion and any interface energy therefore mix the two, and may be biased where the strain changes the film's area by over 5%, as it does in this cell. The size of that bias wasn't calculated.", "warnings": ["The pair was screened for reactions by a potential with no spin, which can miss this metal's."], "work_of_adhesion_J_per_m2": 0.6, "work_to_part_J_per_m2": 0.6, "work_to_part_before_sides_relax_J_per_m2": 0.8, "work_to_part_by_PET_MAD_J_per_m2": 0.36, "given_back_as_sides_relax_J_per_m2": {"film": 0.15, "ceramic": 0.06}, "contact_angle_degrees": 139, "metal_surface_energy_J_per_m2": 2.47, "ceramic_surface_energy_mean_of_both_faces_J_per_m2": 0.68, "first_layer_above_highest_ceramic_atom_angstrom": 2.36, "first_layer_to_nearest_ceramic_atom": {"Ni–Li": {"least_angstrom": 2.53, "mean_angstrom": 3.08, "film_atoms": 8, "film_atoms_near_the_least": 2, "near_means_within_angstrom": 0.35}, "Ni–O": {"least_angstrom": 2.0, "mean_angstrom": 3.21, "film_atoms": 8, "film_atoms_near_the_least": 1, "near_means_within_angstrom": 0.35}, "Ni–P": {"least_angstrom": 3.22, "mean_angstrom": 4.17, "film_atoms": 8, "film_atoms_near_the_least": 1, "near_means_within_angstrom": 0.35}}, "in_the_top_angstrom_of_a_cell_of_the_bare_face": "3 Li and 3 O", "area_angstrom2": 38.4, "film_principal_strains": [-0.018, -0.0604], "angle_as_laid_between_film_shortest_in_plane_bond_and_face_shortest_repeat_degrees": 0.0, "k_mesh": [5, 3, 1], "electron_barrier_with_HSE06_edges_eV": 4.94, "ceramic_HSE06_gap_on_its_mesh_eV": 8.09, "barrier_range_over_the_middle_atoms_eV": 0.23, "barrier_definition": "The bulk's HSE06 conduction edge, lined up on the electrostatic potential at the slab's middle atoms, less the slab's r²SCAN+rVV10 Fermi level. The range is the span of those atoms' line-ups. That span is between single sites of a thin, relaxed slab, and isn't the mean's error. In 173 test designs the innermost atoms alone moved the mean by at most about 0.25 eV.", "bulk_HSE06_and_r2SCAN_edges_seconds_on_16_CPUs": 37, "crystals": ["Li₃PO₄ is indexed in Pmn21, with a = 6.056 Å, b = 5.193 Å, c = 4.814 Å, as DFT relaxed it. It started from the Crystallography Open Database's entry 9012500, which PET-MAD relaxed first."], "structure_relaxed_by_PET_MAD": {"cell_angstrom": [[0.0, 4.814, 0.0], [-7.978, 0.0, 0.0], [0.0, 0.0, 30.235]], "elements": ["Li", "O", "Li", "O", "Li", "O", "P", "O", "O", "P", "O", "Li", "O", "Li", "O", "Li", "Li", "O", "Li", "O", "Li", "O", "P", "O", "O", "P", "O", "Li", "O", "Li", "O", "Li", "Li", "O", "Li", "O", "Li", "O", "P", "O", "O", "P", "O", "Li", "O", "Li", "O", "Li", "Ni", "Ni", "Ni", "Ni", "Ni", "Ni", "Ni", "Ni", "Ni", "Ni", "Ni", "Ni", "Ni", "Ni", "Ni", "Ni", "Ni", "Ni", "Ni", "Ni", "Ni", "Ni", "Ni", "Ni", "Ni", "Ni", "Ni", "Ni", "Ni", "Ni", "Ni", "Ni"], "positions_angstrom": [[-0.429, 2.362, 5.5], [-0.697, 0.496, 5.542], [-6.888, 4.764, 5.764], [-6.638, 2.904, 5.896], [-3.347, 2.373, 6.387], [-3.081, 0.528, 6.429], [-1.663, 4.804, 6.629], [-1.699, 3.248, 6.589], [-6.134, 0.833, 7.226], [-6.155, 2.376, 7.259], [-4.726, 2.889, 7.559], [-4.468, 0.008, 7.633], [-1.143, 0.432, 8.03], [-1.027, 2.416, 8.252], [-7.118, 2.849, 8.376], [-7.283, 0.006, 8.583], [-3.927, 2.405, 9.32], [-4.097, 0.448, 9.508], [-2.206, 4.809, 9.596], [-2.061, 2.87, 9.834], [-6.733, 2.399, 10.225], [-6.485, 0.468, 10.342], [-5.052, 4.768, 10.616], [-5.071, 3.226, 10.638], [-1.561, 0.814, 11.183], [-1.578, 2.355, 11.211], [-0.145, 2.867, 11.49], [-7.879, 4.795, 11.583], [-4.57, 0.46, 12.0], [-4.418, 2.399, 12.235], [-2.531, 2.845, 12.324], [-2.701, 4.807, 12.518], [-7.332, 2.397, 13.25], [-7.491, 0.426, 13.407], [-5.597, -0.007, 13.569], [-5.498, 2.84, 13.845], [-2.129, 2.403, 14.196], [-1.904, 0.465, 14.271], [-0.464, 4.782, 14.541], [-0.473, 3.239, 14.608], [-4.889, 0.814, 15.216], [-4.913, 2.356, 15.192], [-3.517, 2.92, 15.402], [-3.213, 4.772, 15.599], [-7.926, 0.53, 15.874], [-7.812, 2.39, 16.168], [-5.888, 2.862, 16.325], [-6.196, 4.795, 16.332], [-7.704, 3.905, 18.715], [-13.687, 2.708, 18.276], [-11.692, 3.915, 18.661], [-9.699, 2.704, 18.675], [-7.701, 6.31, 18.726], [-13.673, 5.12, 18.754], [-11.69, 6.312, 18.659], [-9.695, 5.11, 18.669], [-8.306, 5.105, 20.728], [-14.288, 3.887, 20.679], [-12.295, 5.107, 20.719], [-10.31, 3.902, 20.7], [-8.316, 7.514, 20.72], [-14.288, 6.329, 20.686], [-12.312, 7.514, 20.648], [-10.309, 6.312, 20.699], [-8.923, 6.308, 22.734], [-6.928, 5.105, 22.734], [-12.912, 6.308, 22.734], [-10.917, 5.105, 22.734], [-8.923, 3.901, 22.734], [-6.928, 2.698, 22.734], [-12.912, 3.901, 22.734], [-10.917, 2.698, 22.734], [-7.593, 3.901, 24.736], [-13.577, 2.698, 24.736], [-11.582, 3.901, 24.736], [-9.588, 2.698, 24.736], [-7.593, 6.308, 24.736], [-13.577, 5.105, 24.736], [-11.582, 6.308, 24.736], [-9.588, 5.105, 24.736]]}, "structure_relaxed_by_DFT": {"cell_angstrom": [[0.0, 4.814, 0.0], [-7.978, 0.0, 0.0], [0.0, 0.0, 30.235]], "elements": ["Li", "O", "Li", "O", "Li", "O", "P", "O", "O", "P", "O", "Li", "O", "Li", "O", "Li", "Li", "O", "Li", "O", "Li", "O", "P", "O", "O", "P", "O", "Li", "O", "Li", "O", "Li", "Li", "O", "Li", "O", "Li", "O", "P", "O", "O", "P", "O", "Li", "O", "Li", "O", "Li", "Ni", "Ni", "Ni", "Ni", "Ni", "Ni", "Ni", "Ni", "Ni", "Ni", "Ni", "Ni", "Ni", "Ni", "Ni", "Ni", "Ni", "Ni", "Ni", "Ni", "Ni", "Ni", "Ni", "Ni", "Ni", "Ni", "Ni", "Ni", "Ni", "Ni", "Ni", "Ni"], "positions_angstrom": [[-0.429, 2.362, 5.5], [-0.697, 0.496, 5.542], [-6.888, 4.764, 5.764], [-6.638, 2.904, 5.896], [-3.347, 2.373, 6.387], [-3.081, 0.528, 6.429], [-1.663, 4.804, 6.629], [-1.699, 3.248, 6.589], [-6.134, 0.833, 7.226], [-6.155, 2.376, 7.259], [-4.726, 2.889, 7.559], [-4.468, 0.008, 7.633], [-1.143, 0.432, 8.03], [-1.027, 2.416, 8.252], [-7.118, 2.849, 8.376], [-7.283, 0.006, 8.583], [-3.927, 2.405, 9.32], [-4.097, 0.448, 9.508], [-2.206, 4.809, 9.596], [-2.061, 2.87, 9.834], [-6.733, 2.399, 10.225], [-6.485, 0.468, 10.342], [-5.052, 4.768, 10.616], [-5.071, 3.226, 10.638], [-1.56, 0.812, 11.184], [-1.576, 2.354, 11.208], [-0.143, 2.868, 11.483], [-7.878, 4.795, 11.576], [-4.565, 0.464, 11.996], [-4.411, 2.398, 12.219], [-2.528, 2.847, 12.321], [-2.702, 4.805, 12.515], [-7.322, 2.394, 13.226], [-7.481, 0.43, 13.398], [-5.592, -0.004, 13.547], [-5.483, 2.849, 13.803], [-2.125, 2.404, 14.181], [-1.891, 0.468, 14.261], [-0.453, 4.779, 14.529], [-0.463, 3.234, 14.581], [-4.882, 0.822, 15.176], [-4.909, 2.368, 15.153], [-3.512, 2.929, 15.38], [-3.206, 4.788, 15.57], [-7.915, 0.515, 15.867], [-7.799, 2.382, 16.12], [-5.888, 2.869, 16.276], [-6.168, 4.801, 16.293], [-7.673, 3.906, 18.723], [-13.659, 2.708, 18.26], [-11.663, 3.906, 18.687], [-9.668, 2.703, 18.684], [-7.669, 6.312, 18.735], [-13.644, 5.118, 18.757], [-11.662, 6.312, 18.678], [-9.665, 5.11, 18.664], [-8.299, 5.108, 20.74], [-14.281, 3.891, 20.69], [-12.292, 5.108, 20.74], [-10.299, 3.906, 20.711], [-8.304, 7.516, 20.731], [-14.281, 6.328, 20.698], [-12.303, 7.515, 20.664], [-10.299, 6.311, 20.708], [-8.935, 6.312, 22.762], [-6.94, 5.108, 22.762], [-12.924, 6.312, 22.762], [-10.93, 5.108, 22.762], [-8.935, 3.905, 22.762], [-6.94, 2.702, 22.762], [-12.924, 3.905, 22.762], [-10.93, 2.702, 22.762], [-7.605, 3.905, 24.763], [-13.589, 2.702, 24.763], [-11.594, 3.905, 24.763], [-9.6, 2.702, 24.763], [-7.605, 6.312, 24.763], [-13.589, 5.108, 24.763], [-11.594, 6.312, 24.763], [-9.6, 5.108, 24.763]]}, "run_times": ["search of a film's placings with PET-MAD (80 atoms): 58 s on 16 vCPUs (AMD EPYC).", "r²SCAN+rVV10 relaxation of a slab, 5 runs (32 to 80 atoms): 22 to 233 s each on 16 vCPUs (AMD EPYC, Intel Xeon).", "r²SCAN+rVV10 levels of a slab (80 atoms): 85 s on 16 vCPUs (AMD EPYC)."]}